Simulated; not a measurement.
{"formula": "La2AlRhO6", "space_group": "Fm-3m", "property": "band gap under pressure", "method": {"name": "r²SCAN, from cells of slightly less and more volume with the shape and atoms relaxed, at 0 K", "program": "dft", "known_error": "In our tests of r²SCAN on nine mostly stiff crystals without moments, the gap's dE/d ln V was on average 1.0 eV from the measured one and its dE/dP 7 meV per GPa, though a soft crystal's error per GPa can be many times that."}, "notes": ["The remaining notes are on the crystal's structure and ground state.", "In our tests on compounds of Rh, Ir, Pd, Pt or Au with oxygen or a halogen, the gap in r²SCAN was typically 30 to 50% narrower than HSE06's, which may itself be too wide."], "structure": {"cell": {"a": 7.728}, "sites": [["La", "8c", 0.25, 0.25, 0.25], ["Al", "4a", 0, 0, 0], ["Rh", "4b", 0.5, 0.5, 0.5], ["O", "24e", 0.2415, 0, 0]], "relaxed_in": "r²SCAN", "starting_structure": "a calculated one from the Alexandria database"}, "values": {"gap_slope_with_pressure_meV_per_GPa": 19.8, "gap_slope_with_log_volume_eV": -4.14, "least_direct_gap_slope_with_log_volume_eV": -4.14, "hydrostatic_bulk_modulus_GPa": 209}, "ground_state": {"method": "r²SCAN", "program": "dft", "energy_above_hull_meV_per_atom": 66, "band_gap_eV": 1.83, "magnetic_order": "none"}, "notes_on_the_results": {"notes": ["With 2% less and more volume (steps of 0.02 in ln V), and the shape and atoms relaxed, the pressure changes by +4.36 and −3.99 GPa, which is a bulk modulus of 209 GPa.", "The r²SCAN gap changes by +84 meV when squeezed and by −82 meV when stretched, so dE/d ln V is −4.14 eV and dE/dP is 19.8 meV per GPa.", "The gap stays direct, so the least direct gap has nearly the same slope."]}, "run_times": {"this_property": ["r²SCAN relaxation in a fixed cell, 3 runs (10 atoms, 7×7×7 k-mesh): from 19 s (1 step) to 30 s (3 steps) on 4 vCPUs (Intel Xeon), summing to 77 s.", "r²SCAN single point with band energies, 3 runs (10 atoms, bands at 21 k-points): from 5 s (4×4×4 k-mesh) to 11 s (5×5×5 k-mesh) on 4 vCPUs (Intel Xeon), summing to 27 s.", "Together these used 6.9 vCPU-minutes."]}}